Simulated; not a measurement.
{"fragment": "COH", "formula": "CHO", "face": "Co(0001)", "about": "Part of a network of reactions for the thermal atomic layer deposition of Co on itself. The slab was cut from the crystal at rev-vdW-DF2's lattice (a = 2.478, c = 4.003 Å), and is 6.0 Å thick, with its lowest 50% of atoms held. It's a magnet in rev-vdW-DF2, with up to 1.7 μB on an atom, and the learned potentials that proposed its structures take no spin. In rev-vdW-DF2's tests of this slab with Cl, CO and an adatom, a finer k-mesh than the energies' moved an energy of adsorption by up to 0.02 eV (1.2%), a wider cell (where the site was the same) by 0.01 eV (0.7%), and more held layers by 0.02 eV (0.9%), where the percentages are of those energies' mean size. r²SCAN+rVV10 makes the clean slab a stronger magnet than rev-vdW-DF2 does (1.80 μB an atom against 1.67), and can stand apart on it: counted from CH₄ and H₂, it puts a C atom 0.67 eV higher, against at most 0.13 on the pure metals without spin.", "method": "Plane-wave PAW DFT. rev-vdW-DF2 made the structures and vibrations, from starts that learned potentials proposed, and r²SCAN+rVV10, optB88-vdW and RPBE are single points on those structures. optB88-vdW is close kin to rev-vdW-DF2, so their agreement shows little, and RPBE has no dispersion, so it binds large fragments too weakly. A star marks what is adsorbed. Each fragment is alone in its cell on a clean face, where a film that grows is crowded and rough. Energies are electronic, with no zero-point energy unless they say so. The slab is Co64, with its lowest 32 atoms held, in a cell of 0.85 nm² by 22.5 Å, with a dipole correction. Its k-mesh is 2×2 shifted for structures and 3×3 shifted for energies, which are extrapolated from a Gaussian smearing of 0.2 eV. Each energy had a search for lower electronic states. rev-vdW-DF2's also tested for a magnet, and the other methods have spin only where it found one. Free molecules and solids were relaxed in rev-vdW-DF2 too, in cells and meshes of their own, and each method has one cutoff for them and the slab. Atoms count as bonded within 1.22 times the sum of their covalent radii plus 0.1 Å, and hollows of different stacking aren't told apart. Wavenumbers are with the slab held still, so by the reduced mass the stretch of a bond to one of its atoms is too low, by up to about half where that atom is much the lighter.", "search": "The learned potential PET-MAD relaxed 40 starts, which were made by docking it at random sites. It then tried 16 changes to the lowest. Another learned potential relaxed 96 more starts. DFT relaxed 2 of the proposed structures.", "known_errors": ["Against 9 binding energies of H, O and small molecules on Ru, Rh and Ir, derived from measurements, the mean absolute error was 0.33 eV (29% of the mean size) in rev-vdW-DF2, 0.49 (43%) in r²SCAN+rVV10, 0.33 (29%) in optB88-vdW and 0.29 (25%) in RPBE. In rev-vdW-DF2, all of them were too strong. RPBE's error is mostly that of NH₃ and two alkanes, which it binds too weakly or not at all. In rev-vdW-DF2, 7 differences between them of over 0.2 eV (0.61 on average) were 25% off, and 100% had the right sign. So rev-vdW-DF2 missed our pass mark (0.2 eV and 25%, with differences under 50% off and 85% right in sign). Trends between faces are barely tested. No measured case had a halogen, a precursor or a large ligand, or was on Mo or a compound.", "A random 75 early fragments were searched again, about three times as hard and from another seed. In rev-vdW-DF2 that found a state over 0.1 eV lower (3% of a mean formation energy) in 6 of them, by at most 0.8 eV. The larger ones among them had had about 50 to 65 starts on PET-MAD, where later ones have 112."], "formation_energy_eV": {"reaction": "CH4(g) + H2O(g) → COH* + 2.5 H2(g)", "rev-vdW-DF2": 1.3, "r²SCAN+rVV10": 1.8, "optB88-vdW": 1.33, "RPBE": 2.01, "range": "0.71 eV, 44% of their mean size (0.50 eV without RPBE)", "signs": "agree"}, "in_rev-vdW-DF2": {"bonded": "C to 3 Co", "bonds_to_the_slab_Å": {"C1–Co(s)": [1.85, 1.88, 1.9]}, "own_bonds_Å": {"C1–O2": 1.34, "O2–H3": 0.98}, "bader_charge_e": -0.38, "bader_charges_e": {"C1": 0.12, "O2": -1.08, "H3": 0.58}, "work_function_eV": {"clean": 5.21, "with_it": 4.84}, "d_band_centre_of_the_bonded_atoms_when_clean_eV": -1.39, "moment_of_the_cell_μB": {"clean": 106.89, "with_it": 104.97}, "largest_move_of_a_slab_atom_Å": 0.06, "wavenumbers_cm-1": "62 143 152 378 388 420 1094 1229 3539", "poses_and_their_eV_above_it_on_the_structures_mesh": [["C to 3 Co", 0.0], ["C to 3 Co", 0.11]], "structure_Å": "C1 0.00 0.00 1.23; O2 0.05 0.03 2.57; H3 -0.65 -0.54 2.95; Co(s) -1.22 -0.73 0.05; Co(s) 1.30 -0.72 0.05; Co(s) 0.05 1.46 0.06"}, "run_times": ["a search for a fragment's poses with the learned potential PET-MAD (67 atoms): 146 s on 16 vCPUs (AMD EPYC).", "relaxations with a learned potential, and not DFT (67 atoms): 4 s on one shared H100.", "rev-vdW-DF2 relaxation of a slab, 3 runs (64 to 67 atoms): 82 to 1,097 s each on 16 vCPUs (Intel Xeon).", "rev-vdW-DF2 single point on a slab, with a search for lower electronic states, 3 runs (64 to 67 atoms): 108 to 294 s each on 16 vCPUs (AMD EPYC, Intel Xeon).", "r²SCAN+rVV10 single point on a slab, with a search for lower electronic states, 2 runs (64 to 67 atoms): 241 to 382 s each on 16 vCPUs (AMD EPYC, Intel Xeon).", "optB88-vdW single point on a slab, with a search for lower electronic states, 2 runs (64 to 67 atoms): 237 to 277 s each on 16 vCPUs (Intel Xeon).", "RPBE single point on a slab, with a search for lower electronic states, 2 runs (64 to 67 atoms): 124 to 166 s each on 16 vCPUs (AMD EPYC, Intel Xeon).", "rev-vdW-DF2 force constants of an adsorbate by finite differences in the DFT code (67 atoms): 1,034 s on 16 vCPUs (Intel Xeon)."]}